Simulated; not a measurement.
{"formula": "La8SiSb5", "space_group": "I-4", "property": "plasma frequency and Fermi velocity", "method": {"name": "r²SCAN+rVV10", "program": "The DFT code and BoltzTraP2 26.3.1", "known_error": "In our tests on 28 metals, its plasma frequencies missed the measured ones by 13% in the median and were mostly too high, most of all in the magnets Fe and FeSn, at 1.7 and 2.6 times the measured."}, "notes": ["BoltzTraP2 interpolated the bands from 186 irreducible k-points. The sums over the Fermi surface are at 300 K, without spin–orbit coupling. The plasma frequency is Drude's, unscreened. All electrons are taken to have one mean free path λ, which isn't calculated. Correlations that make electrons heavier are left out."], "structure": {"cell": {"a": 9.59, "c": 9.663}, "sites": [["La", "8g", 0.0699, 0.1768, 0.299], ["La", "8g", 0.0707, 0.3068, 0.9486], ["Si", "2a", 0, 0, 0], ["Sb", "2c", 0, 0.5, 0.25], ["Sb", "8g", 0.1204, 0.2519, 0.6229]], "relaxed_in": "r²SCAN+rVV10", "starting_structure": "a calculated one from the Alexandria database"}, "values": {"plasma_frequency_eV": 1.96, "rms_fermi_velocity_1e5_m_per_s": 2.11, "resistivity_times_mean_free_path_1e-16_ohm_m2": 28.3, "lowest_plasma_frequency_eV": 1.64, "highest_plasma_frequency_eV": 2.1, "resistivity_times_mean_free_path_along_best_axis_1e-16_ohm_m2": 24.9, "resistivity_times_mean_free_path_along_worst_axis_1e-16_ohm_m2": 38.8}, "ground_state": {"method": "r²SCAN+rVV10", "program": "dft", "energy_above_hull_meV_per_atom": 12, "magnetic_order": "none"}, "notes_on_the_results": {"notes": ["The plasma frequency is 2.10 eV in the ab plane and 1.64 along c, with a root mean square of 1.96. On their own k-mesh, these sums have 1.05 states per eV and atom at the Fermi level.", "The resistivity times λ is 24.9 × 10⁻¹⁶ Ω m² in the ab plane and 38.8 along c, with a harmonic mean of 28.3."]}, "run_times": {"this_property": ["r²SCAN+rVV10 single point with band energies, 5 runs (14 atoms, 96 k-points): from 20 s (bands at 32 k-points) to 76 s (bands at 186 k-points) on 16 vCPUs (AMD EPYC), summing to 4.3 min.", "BoltzTraP2, band interpolation and Boltzmann transport, 3 runs (14 atoms, 6 bands): from 3 s (32 irreducible k-points) to 3 s (186 irreducible k-points) on 4 vCPUs (AMD EPYC), summing to 9 s.", "Together these used 70 vCPU-minutes."]}}